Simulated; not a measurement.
{"formula": "Ni2Rh3Pt4", "space_group": "C2/m", "property": "relaxed structure and formation energy", "method": {"name": "r²SCAN", "program": "dft", "known_error": "On magnetic metals in our tests, it missed measured formation enthalpies by 0.08 eV per atom and volumes by 2% on average. Its competing phases and elements may have used any of our builds. Put on one zero, their energies agreed within 0.13 meV per atom in nine of ten, but about one magnetic run in fifty ended in another state."}, "notes": ["A learned potential took the relaxation's first steps, and DFT finished it. No distortion of lower symmetry was looked for, except any that an order of spins or orbitals brings, so the crystal may be unstable against one.", "The values with spin–orbit coupling rest on a further run, with no atom moved and the spins started along c. All the others leave it out.", "The hull is built from a list of measured and predicted phases of these elements, in the same method. Most of those were relaxed by a learned potential and then loosely by DFT, which in a few left the potential's cell as it was.", "In our tests the cohesive energies of 22 transition metals missed by 0.4 eV per atom on average, and a compound carries its elements' errors in proportion.", "The states at the Fermi level are averaged over about 0.1 eV.", "A label such as Rh1 counts that element's sites, in the structure's order.", "The formation energy is relative to ferromagnetic fcc Ni, fcc Rh and fcc Pt.", "Our list of phases has no other structure of this formula, so none was compared.", "The magnetic orders were compared without spin–orbit coupling, which is strong on Rh, and can change which is lowest.", "r²SCAN can give a metal moments that are too large, or that the real one lacks, and can choose the wrong order."], "structure": {"cell": {"a": 8.559, "b": 3.803, "c": 8.109, "beta": 108.16}, "sites": [["Ni", "4i", 0.3342, 0, 0.7766], ["Rh", "2a", 0, 0, 0], ["Rh", "4i", 0.331, 0, 0.448], ["Pt", "4i", 0.0005, 0, 0.3299], ["Pt", "4i", 0.3308, 0, 0.112]], "relaxed_in": "r²SCAN", "before_relaxation": {"source": "a calculated one from the Alexandria database", "space_group": "C2/m", "cell": {"a": 8.597, "b": 3.853, "c": 8.166, "beta": 108.2}, "sites": [["Ni", "4i", 0.3321, 0, 0.7762], ["Rh", "2a", 0, 0, 0], ["Rh", "4i", 0.3316, 0, 0.4479], ["Pt", "4i", 0.0005, 0, 0.3305], ["Pt", "4i", 0.3336, 0, 0.1109]]}}, "values": {"formation_energy_eV_per_atom": -0.053, "energy_above_hull_meV_per_atom": 30, "cohesive_energy_eV_per_atom": 5.42, "band_gap_eV": 0.0, "states_at_fermi_level_per_eV_per_atom": 1.16, "unenhanced_sommerfeld_coefficient_mJ_per_K2_per_mol_of_atoms": 2.74, "density_g_per_cm3": 15.98, "volume_Å3_per_atom": 13.93, "magnetic_order": "ferromagnetic", "kind_of_order_is_decided_in_this_method": true, "net_moment_μB_per_formula_unit": 5.47, "formation_energy_with_spin_orbit_eV_per_atom": -0.052, "band_gap_with_spin_orbit_eV": 0.0, "states_at_fermi_level_with_spin_orbit_per_eV_per_atom": 1.14, "dimensions_of_bonding": 3, "is_polar": false, "nearest_neighbours_Å": {"Rh–Rh": 2.64, "Ni–Rh": 2.66, "Ni–Pt": 2.67, "Rh–Pt": 2.67}, "neighbours": {"Ni": "5 Rh (1 at 2.66, 2 at 2.70 and 2 at 2.71 Å) and 7 Pt at 2.67 to 2.73 Å [cuboctahedron]", "Rh1": "8 Pt (2 at 2.67, 2 at 2.69 and 4 at 2.71 Å) and 4 Ni at 2.70 Å [cuboctahedron]", "Rh2": "3 Rh (2 at 2.64 and 1 at 2.75 Å), 3 Ni (1 at 2.66 and 2 at 2.71 Å) and 6 Pt at 2.69 to 2.74 Å [cuboctahedron]", "Pt1": "3 Ni (2 at 2.67 and 1 at 2.72 Å), 6 Rh at 2.67 to 2.74 Å and 3 Pt (2 at 2.69 and 1 at 2.76 Å) [cuboctahedron]", "Pt2": "4 Ni (2 at 2.69, 1 at 2.72 and 1 at 2.73 Å), 4 Rh (1 at 2.69, 2 at 2.71 and 1 at 2.72 Å) and 4 Pt at 2.69 Å [cuboctahedron]"}, "shortest_distances_of_other_pairs_Å": {"Ni–Ni": 3.8}, "lowest_mixture_of_other_formulas": [{"formula": "NiPt2", "space_group": "I4/mmm", "share_of_atoms": 0.667, "formation_energy_eV_per_atom": -0.125, "structure_is_from": "Alexandria"}, {"formula": "Rh", "share_of_atoms": 0.333}], "energy_above_that_mixture_meV_per_atom": 30}, "run_times": {"relaxation_and_ground_state": ["The learned potential PET-OMat, first guess at the structure, which DFT may not use (9 atoms): 9 s on 4 vCPUs (AMD EPYC).", "r²SCAN single point, 2 runs (9 atoms): 15 s (72 k-points, spin-polarised) and 15 s (384 k-points, light settings) on 4 vCPUs (AMD EPYC).", "r²SCAN single point, 29 runs (spin-polarised): from 12 s (9 atoms, 384 k-points, light settings) to 75 s (18 atoms, 441 k-points) on 16 vCPUs (AMD EPYC), summing to 14 min.", "r²SCAN relaxation, 3 runs (spin-polarised): from 24 s (9 atoms, 300 k-points, 5 steps) to 56 s (18 atoms, 441 k-points, 4 steps) on 16 vCPUs (AMD EPYC), summing to 1.9 min.", "r²SCAN single point with band energies, 2 runs (9 atoms, 882 k-points, bands at 274 k-points, spin-polarised): 36 to 47 s each on 16 vCPUs (AMD EPYC).", "r²SCAN single point with density of states (9 atoms, 144 k-points, 1,152-point k-mesh for the density of states, spin-polarised): 18 s on 16 vCPUs (AMD EPYC).", "r²SCAN+SOC single point with density of states (9 atoms, 144 k-points, 1,152-point k-mesh for the density of states): 63 s on 16 vCPUs (AMD EPYC).", "Together these used 5.0 vCPU-hours."]}}